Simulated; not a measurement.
{"formula": "TlCaI3", "space_group": "Cmcm", "property": "refractive index and optical absorption", "method": {"name": "r²SCAN with spin–orbit coupling, by independent particles, with the shift that would give HSE06's gap without the coupling, and without excitons, local fields or phonons", "program": "dft", "known_error": "In our tests it missed 15 measured gaps of compounds of Tl, Pb or Bi by 0.4 eV on average, mostly too low, and eight refractive indices were 4% too high."}, "notes": ["Each transition is smeared by 0.1 eV, which limits how well an onset is placed.", "In our tests on five halides of Tl or Pb, HSE06's gap with the coupling was 0.4 to 1.0 eV narrower than the measured one.", "The remaining notes are on the crystal's structure and ground state.", "Without spin–orbit coupling, the gap in r²SCAN+rVV10 of a halide of Tl or Pb is typically about 10% too narrow.", "With spin–orbit coupling a gap in r²SCAN+rVV10 is usually too narrow, so it needn't be nearer the real one than the gap without."], "values": {"refractive_index_at_long_wavelengths": 2.16, "electronic_permittivity": 4.66, "refractive_index_at_589_nm": 2.27, "refractive_index_at_589_nm_by_polarisation": {"along a": 2.28, "along b": 2.27, "along c": 2.25}, "birefringence_at_long_wavelengths": 0.029, "birefringence_at_589_nm": 0.035, "abbe_number": 15, "onset_of_direct_absorption_at_1_per_μm_eV": 3.79, "onset_above_band_gap_eV": 0.1, "onset_of_direct_absorption_at_10_per_μm_eV": 4.06, "direct_absorption_at_589_nm_per_μm": 0, "efficiency_of_an_ideal_solar_cell_0.5_μm_thick_by_direct_absorption_percent": 0.3}, "structure": {"cell": {"a": 4.523, "b": 14.877, "c": 11.571}, "sites": [["Tl", "4c", 0, 0.2541, 0.25], ["Ca", "4a", 0, 0, 0], ["I", "4c", 0, 0.9277, 0.25], ["I", "8f", 0, 0.3608, 0.5544]], "relaxed_in": "r²SCAN+rVV10", "starting_structure": "a calculated one from the Materials Project"}, "ground_state": {"method": "r²SCAN+rVV10", "program": "dft", "energy_above_hull_meV_per_atom": 0, "magnetic_order": "none"}, "notes_on_the_results": {"notes": ["Every transition is moved up by 0.41 eV, which without the coupling would make the least direct gap 4.23 eV, as in HSE06. The coupling narrows r²SCAN's least direct gap by 0.44 eV, to 3.38 eV, which the shift makes 3.79 eV. It narrows r²SCAN's band gap by 0.39 eV, and the same change turns the 4.09 eV in HSE06 into 3.70 eV.", "The polarisations' onsets lie close together: their spread, from where one reaches 1 per μm to where all do, is 0.01 eV.", "Up to 11 eV, the mean ε₂, smoothed by 0.1 eV, has a peak of 9.1 at 5.5 eV.", "Without the coupling, by the same functional and shift, absorption would reach 1 per μm at 4.34 eV, which is 0.25 eV above its band gap of 4.09 eV; the spread between polarisations would be 0.19 eV; the index at 589 nm would be 2.22; the Abbe number would be 17.2; a film's efficiency would be 0.0%."]}, "run_times": {"this_property": ["r²SCAN single point, 2 runs (10 atoms): 19 s (24 k-points) and 36 s (120 k-points) on 4 vCPUs (Intel Xeon).", "r²SCAN single point with band energies, 4 runs (10 atoms, 24 k-points): from 23 s (bands at 10 k-points) to 42 s (bands at 49 k-points) on 4 vCPUs (Intel Xeon), summing to 2.0 min.", "HSE06 single point with band energies (10 atoms, 20 k-points, bands at 7 k-points): 34 s on 16 vCPUs (Intel Xeon).", "r²SCAN+SOC single point with band energies (10 atoms, 24 k-points, with a search for the band edges over many further k-points): 35 s on 16 vCPUs (Intel Xeon).", "r²SCAN+SOC single point with independent-particle optics (10 atoms, 81 k-points, 2,187-point k-mesh for the optics, 300 bands): 21 min on 16 vCPUs (Intel Xeon).", "r²SCAN single point with independent-particle optics (10 atoms, 81 k-points, 2,187-point k-mesh for the optics, 150 bands): 87 s on 16 vCPUs (AMD EPYC).", "r²SCAN single point with independent-particle optics (10 atoms, 40 k-points, 20-point k-mesh for the optics, 150 bands, k·p interpolation between the k-points): 3.1 min on 4 vCPUs (Intel Xeon).", "Together these used 6.8 vCPU-hours."]}}